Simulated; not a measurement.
{"formula": "TlErS2", "space_group": "R-3m", "property": "infrared spectrum", "method": {"name": "r²SCAN+rVV10, from the harmonic vibrations at Γ and the Born charges, with the response to a field in r²SCAN", "program": "our DFT code", "known_error": "In our tests of r²SCAN on 200 measured infrared and Raman lines of 41 crystals, half of the frequencies were within 1.6% and nine in ten within 7%, soft ones worst, but no intensity was compared with a measurement; none of those tests used our PAW files with 4f in the core."}, "notes": ["By symmetry, the optical modes are A1g + Eg, seen in Raman spectra alone; and 2A2u + 2Eu, seen in infrared spectra alone.", "Only a few kinds of bond are examined in naming a mode's motion, so it may also stretch others.", "The lines are at their harmonic, transverse frequencies. Stability away from Γ wasn't calculated. Intensities are areas, averaged over directions and for a mole of the formula as it's written. A relative one has the largest as 100, and is null where symmetry forbids the line. Brackets give the direction of the field that is absorbed. Only the main shares of the kinetic energy are given.", "The values leave out spin–orbit coupling.", "The remaining notes are on the crystal's structure and ground state.", "Er is calculated as trivalent, with its 4f electrons held in the core, so their moment and levels are left out. Its PAW file is pslibrary's, regenerated with an added f projector that was set by agreement with VASP.", "The gap in r²SCAN+rVV10 is typically 20 to 30% too narrow, by our tests.", "With spin–orbit coupling a gap in r²SCAN+rVV10 is usually too narrow, so it needn't be nearer the real one than the gap without.", "The ground state's values with spin–orbit coupling are our DFT code's without it, plus the changes that VASP finds in r²SCAN, since our DFT code can't add it with our PAW files that hold 4f electrons in the core."], "caution": "The crystal's structure or ground state is in some doubt; see the notes after the results.", "structure": {"cell": {"a": 3.945, "c": 22.391}, "sites": [["Tl", "3a", 0, 0, 0], ["Er", "3b", 0, 0, 0.5], ["S", "6c", 0, 0, 0.2326]], "relaxed_in": "r²SCAN+rVV10", "starting_structure": "a measured one from the Crystallography Open Database"}, "values": {"infrared_active_lines": 4, "strongest_line_cm-1": 180, "its_intensity_km_per_mol": 1235, "total_intensity_km_per_mol": 1913, "highest_polar_longitudinal_frequency_cm-1": 294, "lines": [{"frequency_cm-1": 44, "symmetry": "Eu (⊥ c)", "relative_intensity": 2, "raman_active": false, "kinetic_energy": "Tl 53%, Er 38%"}, {"frequency_cm-1": 74, "symmetry": "A2u (∥ c)", "relative_intensity": 14, "raman_active": false, "kinetic_energy": "Tl 52%, S 24%, Er 24%"}, {"frequency_cm-1": 180, "symmetry": "Eu (⊥ c)", "relative_intensity": 100, "raman_active": false, "kinetic_energy": "S 76%, Er 24%", "motion": "stretches Er–S"}, {"frequency_cm-1": 216, "symmetry": "A2u (∥ c)", "relative_intensity": 39, "raman_active": false, "kinetic_energy": "S 61%, Er 38%", "motion": "stretches Er–S"}, {"frequency_cm-1": 223, "symmetry": "Eg", "relative_intensity": null, "raman_active": true, "kinetic_energy": "S 100%", "motion": "stretches Er–S"}, {"frequency_cm-1": 283, "symmetry": "A1g", "relative_intensity": null, "raman_active": true, "kinetic_energy": "S 100%"}]}, "ground_state": {"method": "r²SCAN+rVV10", "program": "our DFT code", "energy_above_hull_meV_per_atom": 0, "magnetic_order_without_4f_moments": "none"}, "notes_on_the_results": {"notes": ["The Born charges, as means over directions and each element's atoms, are 2.16 for Tl, 3.74 for Er and −2.95 for S. A line's dipole needn't follow from the mean Born charges, since their principal values run from 1.66 to 3.17 for Tl and from 2.89 to 4.16 for Er.", "The remaining notes are on the crystal's structure and ground state.", "The ground state's band edges weren't searched for again with spin–orbit coupling, so its gap with that may be too wide."]}, "run_times": {"this_property": ["Our DFT code, r²SCAN+rVV10 finite-difference Γ-point phonons with their ground state (4 atoms, 196 k-points): 70 s on 16 vCPUs (Intel Xeon).", "Our DFT code, r²SCAN DFPT permittivity and Born charges with their ground state (4 atoms, 196 k-points, 256-point k-mesh for the field's response in a reduced basis, 2,160-point k-mesh for the sum of the electric susceptibility): 2.7 min on 4 vCPUs (AMD EPYC).", "Together these used 30 vCPU-minutes."]}}